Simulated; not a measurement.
{"molecule": "SnFI2", "what": "The cross section and rate for the ionisation of fluorodiiodotin by electrons, with its polarisability, in the gas", "formula": "FI2Sn", "about": "Each species is calculated as one molecule in vacuum, in its lowest form found. Molecules are chosen to fill series, and some have never been made.", "series": ["The ions of MFI2, in the gas", "The ions of SnI2X, in the gas", "The ions of SnFX2, in the gas", "The ions of SnFₙI2, in the gas", "The ions of SnF₃₋ₙIₙ, in the gas", "The ions of SnFIₙ, in the gas"], "method": {"structure": "The lowest form found of the neutral, a doublet, from starts that the learned potential OrbMol-v2 proposed. It was relaxed in ωB97X-D3(BJ), in PySCF.", "cross_section": "The binary-encounter-Bethe (BEB) model of Kim and Rudd (Phys. Rev. A 50, 3954), a formula with no fitted constant, on the binding and kinetic energies of Hartree–Fock orbitals from PySCF 2.15.1. Those are in def2-TZVP. The level with the largest share (88%) of the orbital that ωB97X-D3(BJ)'s ion lacks is moved to ωB97M-V's vertical ionisation energy, as is any that lies above that, and the others keep Hartree–Fock's energies, which are often too deep. The rates depend strongly on those levels, so they're rougher than the peak. It's the total over all the ions that a collision gives, but leaves out excitation followed by autoionisation. Orbitals of like energies are listed together. Atoms beyond Ne have that basis uncontracted, and SBKJC core potentials, after Huo and Kim (Chem. Phys. Lett. 319, 576). Ionisation from those cores is left out.", "on_G₀W₀'s_levels": "The same sum, on ωB97X-D3(BJ)'s orbitals in that basis, with their binding energies from PySCF's G₀W₀ (density-fitted, by analytic continuation), and with no level moved. Each estimates a band of the photoelectron spectrum, without spin–orbit coupling, though beyond about 20 eV a real band often breaks up into satellites. Levels that DFT puts deeper than 40 eV only keep DFT's energies, and are marked so. A level's make-up is Löwdin's, in the free atoms' orbitals. Each spin has levels of its own, which only roughly stand for the ion's multiplets.", "dipole_and_polarisability": "ωB97M-V without its VV10 term, in PySCF, with all electrons in x2c-TZVPPall and diffuse functions. The polarisability is the electronic part alone, from the dipole in small static fields."}, "checks_against_measurements": ["On 13 measured peak cross sections of main-group molecules (etchants, CO2 and halides of Si, Ga, Ge and Sn), BEB on Hartree–Fock's levels is off by a mean of 1.54 Å² (20.6%), and it misses the limits that were set beforehand (20% in values, 50% in their differences, and 85% of those with the right sign). Its mean signed error is -9.8%, and its largest is 3.71 Å². Its differences between related molecules are 38% off, and 10 of the 11 that are clearly not zero have the right sign. On those 13, BEB on G₀W₀'s levels is off by 22.7%, and misses the limits too. On 7 more (alcohols, oxides of nitrogen and C2H2), which are too few to judge, the two are off by 12.5% and 20.6%, or 16.1% and 19.5% with a rough value for SiMe4.", "The rates, and the cross sections away from the peak, aren't checked.", "On 240 measured photoelectron bands up to 20 eV, of 50 small closed-shell molecules with no metal (matched in order), G₀W₀ is off by a mean of 0.24 eV (1.6%) and at most 1.0 eV, which passes the limit of 3% that was set beforehand. On 58 measured first bands of closed shells, many with heavy atoms, G₀W₀ is off by a mean of 0.15 eV (1.3%) and at most 0.5 eV, which passes the limit of 3% that was set beforehand. Radicals' aren't checked.", "On 16 measured polarisabilities (of hydrides, halides, three metallocenes and OsO4), ωB97M-V is off by a mean of 0.31 Å³ (3.6%), which passes the limit of 6% that was set beforehand, as do its trends. It had no case like this one, so this counts as unchecked."], "vertical_ionisation_energy_eV": {"ωB97M-V": 8.88, "PBE0-D3(BJ)": 8.8, "r²SCAN-D4": 8.79, "B2GP-PLYP-D3(BJ)": 8.75, "CCSD(T)": 8.72}, "Hartree–Fock_orbitals_[binding_eV,kinetic_eV,electrons]": [[9.7, 16.0, 1, "moved to the ionisation energy"], [10.6, 13.3, 3], [10.9, 13.5, 2], [11.1, 12.9, 2], [11.6, 12.6, 1], [11.7, 15.0, 1], [12.6, 15.2, 1], [14.3, 27.3, 1], [15.3, 34.6, 1], [16.6, 79.3, 3], [16.8, 79.3, 1], [18.2, 55.9, 1], [18.9, 50.4, 1], [24.6, 10.2, 2], [25.1, 9.7, 2], [41.3, 104.2, 2], [714.3, 1013.5, 2]], "BEB_cross_section_Å²": {"10 eV": 0.145, "12 eV": 1.15, "15 eV": 3.7, "20 eV": 7.25, "30 eV": 11.4, "50 eV": 13.9, "70 eV": 14.0, "100 eV": 13.0, "200 eV": 9.71, "500 eV": 5.48, "1000 eV": 3.27}, "its_peak": {"eV": 60, "Å²": 14.1}, "BEB_rate_coefficient_for_Maxwellian_electrons_m³_per_s": {"kT = 2 eV": {"value": 6e-16, "with_the_methods'_highest_and_lowest_ionisation_energies": [6e-16, 6.2e-16]}, "kT = 3 eV": {"value": 4.6e-15, "with_the_methods'_highest_and_lowest_ionisation_energies": [4.6e-15, 4.6e-15]}, "kT = 5 eV": {"value": 2.6e-14, "with_the_methods'_highest_and_lowest_ionisation_energies": [2.6e-14, 2.7e-14]}, "kT = 10 eV": {"value": 1.2e-13, "with_the_methods'_highest_and_lowest_ionisation_energies": [1.2e-13, 1.2e-13]}}, "on_G₀W₀'s_levels": {"G₀W₀_levels_[binding_eV,kinetic_eV,electrons,make-up]": [[9.1, 18.5, 1, "50% I 5p, 22% Sn 5p"], [10.2, 13.6, 3, "99% I 5p"], [10.4, 14.4, 2, "96% I 5p"], [10.6, 14.2, 2, "90% I 5p"], [11.0, 14.4, 1, "80% I 5p"], [11.4, 20.3, 1, "72% I 5p"], [11.9, 22.1, 1, "74% I 5p"], [13.4, 44.9, 1, "45% F 2p, 32% I 5p"], [14.1, 63.8, 2, "72% F 2p"], [14.2, 74.4, 3, "88% F 2p"], [16.4, 39.8, 1, "41% F 2p, 30% Sn 5s"], [16.8, 34.3, 1, "38% Sn 5s, 34% F 2p"], [21.5, 10.2, 3, "86% I 5s"], [21.9, 9.9, 1, "82% I 5s"], [35.0, 104.7, 2, "91% F 2s"], [672.8, 1012.9, 2, "100% F 1s", "DFT's"]], "BEB_cross_section_Å²": {"10 eV": 0.101, "12 eV": 1.49, "15 eV": 4.25, "20 eV": 8.08, "30 eV": 12.6, "50 eV": 15.3, "70 eV": 15.3, "100 eV": 14.2, "200 eV": 10.6, "500 eV": 5.98, "1000 eV": 3.56}, "its_peak": {"eV": 59, "Å²": 15.4}, "BEB_rate_coefficient_for_Maxwellian_electrons_m³_per_s": {"kT = 2 eV": 7.1e-16, "kT = 3 eV": 5.3e-15, "kT = 5 eV": 3e-14, "kT = 10 eV": 1.3e-13}, "agreement": "Its first level, at 9.10 eV, is 1% above ωB97M-V's vertical ionisation energy without its spin–orbit shift. Its peak is 10% above that on Hartree–Fock's levels, and its rate at kT = 3 eV is 16% above theirs."}, "in_ωB97M-V": {"dipole_moment_D": 2.18, "mean_polarisability_Å³": 17.4}, "atoms_in_ωB97X-D3(BJ)_Å": "Sn 0.000 0.000 0.000; F 1.611 0.946 0.467; I -1.182 1.538 -1.799; I 0.838 -2.291 -1.023", "run_times": ["ωB97X-D3(BJ) relaxations of a neutral species, with its vibrations, and its single points in four functionals and with spin–orbit coupling, and its ions at that structure, its Hartree–Fock orbitals and its dipole in small fields, in PySCF (4 atoms): 437 s on 8 vCPUs (AMD EPYC).", "ωB97X-D3(BJ) single points of a neutral and its cation, with the neutral's Hartree–Fock orbitals and G0W0 levels, in PySCF (4 atoms): 120 s on 4 vCPUs (Intel Xeon)."]}